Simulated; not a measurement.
{"formula": "Sr5InS6", "space_group": "C2/m", "property": "Bader charges", "method": {"name": "r²SCAN+rVV10, with Bader's analysis of the density", "program": "our DFT code", "known_error": "In our tests on over 100 crystals, our DFT code's and VASP's mean charges of an element differed by 0.01 e in the median, and by about 0.3 e at most, in perchlorates, where our DFT code's match a calculation with all the electrons."}, "notes": ["A Bader charge is not an oxidation state: in a salt it's usually smaller, and in an alloy it also counts how the atoms share the space.", "Our own script averages the atoms' charges, and gives any maximum of the density on a bond between two like atoms of a non-metal or metalloid to those atoms.", "The remaining notes are on the crystal's structure and ground state.", "r²SCAN+rVV10 can choose the wrong magnetic order, or give one to a crystal that really has none."], "caution": "The crystal's structure or ground state is in some doubt; see the notes after the results.", "structure": {"cell": {"a": 7.312, "b": 12.66, "c": 7.31, "beta": 109.43}, "sites": [["Sr", "2a", 0, 0, 0], ["Sr", "4g", 0, 0.3345, 0], ["Sr", "4h", 0, 0.167, 0.5], ["In", "2d", 0, 0.5, 0.5], ["S", "4i", 0.2537, 0, 0.7462], ["S", "8j", 0.2468, 0.336, 0.7476]], "relaxed_in": "r²SCAN+rVV10", "starting_structure": "a calculated one from the Alexandria database"}, "values": {"mean_charges_e": {"Sr": 1.52, "In": 1.0, "S": -1.43}, "mean_basin_volumes_Å3": {"Sr": 18.7, "In": 21.8, "S": 34.0}}, "ground_state": {"method": "r²SCAN+rVV10", "program": "our DFT code", "energy_above_hull_meV_per_atom": 82, "magnetic_order": "antiferromagnetic"}, "notes_on_the_results": {"notes": ["The remaining notes are on the crystal's structure and ground state.", "In r²SCAN+rVV10, a gap as narrow as this crystal's is often half the real one, or less."]}, "run_times": {"this_property": ["Our DFT code, r²SCAN+rVV10 single point with Bader charges (24 atoms, 144 k-points, spin-polarised): 60 s on 16 vCPUs (AMD EPYC)."]}}